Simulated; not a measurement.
{"material": "amorphous Sc₀.₆Ca₀.₄O₁.₃ on 4H-SiC", "family": "amorphous insulators on GaN and silicon carbide", "design": {"channel": "4H-SiC", "host": "Sc", "guest": "Ca", "share": 0.4, "nitrogen": 0}, "what": "band alignment of amorphous Sc₀.₆Ca₀.₄O₁.₃ on 4H-SiC(0001)", "method": "The line-up is the mean of 10 stacks in r²SCAN, and the insulator's edges are the median of 6 vibrating cells in dielectric-dependent PBE0. All were quenched with the learned potential PET-MAD. The channel's edges are HSE06's, with spin–orbit coupling. The code is our DFT code, but for the channel's lattice and spin–orbit shift and the permittivity, which are VASP's. The interfaces are abrupt, with no interlayer. A stack has a gap if r²SCAN gives it over 0.3 eV at its one k-point. The others are averaged in, and the barriers are unsound if they are the majority. The optical permittivity is from r²SCAN in VASP.", "check_against_measurements": {"summary": "Barriers for holes were compared with 18 photoemission values from three groups, mostly of simple oxides on GaN. A change of insulator within one group's values was 0.63 eV off, against 1.03 eV for predicting no change, but among the metal oxides alone it was hardly better than predicting no change. Barriers for electrons failed the same check (1.6 eV off, no better than no change), and oxynitrides, the interface's own dipole and the other properties are unchecked.", "properties": {"barrier for holes": {"bar": "missed, with an error in a change of 0.63 eV, where 0.5 was allowed and predicting no change gives 1.03", "least_change_taken_as_resolved": "0.65 eV"}}, "failed": {"barrier for electrons": "an error in a change of 1.63 eV, against a bar of 0.50 and 1.60 for predicting no change"}}, "caveats": ["The hybrid's gaps of these glasses can miss those of real films by about 2 eV either way. Silica's is 9.9 eV against a measured 8.9 (Afanas'ev and Stesmans, 2000), and MgO's barriers on GaN are 2.3 eV for holes and 0.1 for electrons, against a measured 1.2 and 2.8 (Supardan and colleagues, 2019)."], "caution": "Some of these results are doubtful; see the notes after them.", "percent_of_stacks_with_a_gap": 100.0, "channel_gap_ev": 3.137, "values": {"electron_barrier_ev": 0.419, "hole_barrier_ev": 2.098, "insulator_gap_ev": 5.654}, "standard_errors_of_sampling": {"electron_barrier_ev": 0.158, "hole_barrier_ev": 0.163, "insulator_gap_ev": 0.12}, "definitions": "The barrier for holes is the channel's valence edge less the insulator's, and that for electrons is the insulator's conduction edge less the channel's. By our own rule, the glass's valence edge passes over one filled level for every 20 anions, which in oxides usually puts it 0.2 to 0.7 eV under the highest, and with nitrogen can put it further. Its conduction edge passes over up to as many empty levels that are spread over fewer than ten atoms.", "notes_on_the_results": {"known_limit": "Against 12 measured cases on GaN and SiC, ten of this method's conduction edges were within about 0.8 eV, as often high as low. MgO's was about 3 eV too low, and that of an oxide of Al and Ti 1.5 eV too high. So a change in the barrier for electrons between insulators was no better than predicting none. "}, "run_times": ["r²SCAN and HSE06 on the channel's crystal in our DFT code (8 atoms): 8 s on 16 vCPUs (Intel Xeon).", "melt, quench and vibrations of the glass with PET-MAD, 6 runs (108 atoms): 1,747 to 2,456 s each on 4 vCPUs (AMD EPYC).", "r²SCAN relaxation of the glass in our DFT code, 6 runs (108 atoms): 150 to 743 s each on 16 vCPUs (AMD EPYC, Intel Xeon).", "levels of the glass in our DFT code, once with HSE06 and twice with dielectric-dependent PBE0, 6 runs (108 atoms): 341 to 473 s each on 16 vCPUs (AMD EPYC, Intel Xeon).", "melt and quench of the insulator on the channel with PET-MAD, 10 runs (279 atoms): 805 to 2,289 s each on 16 vCPUs (AMD EPYC, Intel Xeon).", "r²SCAN relaxation of the stack in our DFT code, 10 runs (375 atoms): 198 to 532 s each on 16 vCPUs (AMD EPYC, Intel Xeon)."]}